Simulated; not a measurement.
{"formula": "NiPd2", "space_group": "C2/m", "property": "magnetic moments under pressure", "method": {"name": "r²SCAN, from cells of slightly less and more volume with the shape and atoms relaxed, at 0 K", "program": "dft", "known_error": "In our tests of r²SCAN on three strongly magnetic metals, the net moment's fall with pressure was within 12% of the measured one in two of them, but three times too small in YFe₂, and in 29 crystals whose d ln m/d ln V was 1 or more, another meta-GGA found no magnetic order in half, and typically differed by a factor of two in the rest."}, "notes": ["The remaining notes are on the crystal's structure and ground state.", "r²SCAN can give a metal moments that are too large, or that the real one lacks, and can choose the wrong order."], "caution": "The crystal's structure or ground state is in some doubt; see the notes after the results.", "values": {"log_moment_slope_with_log_volume": 0.5, "hydrostatic_bulk_modulus_GPa": 173}, "structure": {"cell": {"a": 10.222, "b": 2.722, "c": 6.225, "beta": 106.81}, "sites": [["Ni", "4i", 0.1442, 0, 0.028], ["Pd", "4i", 0.195, 0, 0.6495], ["Pd", "4i", 0.4753, 0, 0.7199]], "relaxed_in": "r²SCAN", "starting_structure": "a calculated one from the Alexandria database"}, "ground_state": {"method": "r²SCAN", "program": "dft", "energy_above_hull_meV_per_atom": 30, "magnetic_order": "ferromagnetic"}, "notes_on_the_results": {"notes": ["With 2% less and more volume (steps of 0.02 in ln V), and the shape and atoms relaxed, in the same magnetic order, the pressure changes by +3.65 and −3.28 GPa, which is a bulk modulus of 173 GPa. Each 1% of volume changes a by 0.37%, b by 0.32% and c by 0.31%, and the angles too.", "The integral of the spin density's size, which is 0.60 μB per atom, changes by −1.03% when squeezed and by +0.98% when stretched, so d ln m/d ln V is 0.50. The net moment changes by −0.016 and +0.015 μB per formula unit.", "The remaining notes are on the crystal's structure and ground state.", "Another structure of this formula, one from Alexandria in space group I4/mmm, lies 26 meV per atom below the crystal."]}, "run_times": {"this_property": ["r²SCAN relaxation in a fixed cell, 9 runs (6 atoms, 1,120 k-points, spin-polarised): from 36 s (1 step) to 1.9 min (3 steps) on 16 vCPUs (Intel Xeon), summing to 9.7 min."]}}